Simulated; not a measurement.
{"material": "SrTiO₃/La₀.₅Y₀.₅GaO₃ on DyScO₃(001)", "family": "junctions of perovskite oxides", "design": {"substrate": "DyScO3", "face": "001", "first": "SrTiO3", "second": "La0.5Y0.5GaO3"}, "junction": "SrTiO₃/La₀.₅Y₀.₅GaO₃ on DyScO₃(001)", "structure": "perovskite", "substrate": "DyScO₃", "face": "(001)", "method": {"program": "dft", "version": "0.2.0 for most permittivities and relaxations of superlattices", "settings": "PAW at 520 eV. Each layer is relaxed in r²SCAN as a strained bulk crystal. Its band edges are those of a dielectric-dependent hybrid, which is PBE0 with its share of exact exchange set once to the inverse of the layer's electronic permittivity in r²SCAN. r²SCAN adds the shifts from a finer k-mesh and from spin–orbit coupling. The potentials at the atoms of an r²SCAN superlattice line up the two layers, whose middles are held while the interfaces relax, and the barriers are the mean of its two interfaces'."}, "check_against_measurements": {"summary": "The barrier for holes was compared with five measured junctions (Schafranek et al., 2011; Treske et al., 2015; Baniecki et al., 2017; Kim et al., 2019; Hoffmann et al., 2026), which are too few for a verdict. Two of the five are photoemission values that their authors think 0.3 and 0.4 eV too small, and two more junctions were left out since laboratories disagree. Its mean error was 0.58 eV in a value, more than the measured values' mean size of 0.34 eV, and 0.43 eV in a change between two junctions, which beats predicting no change (0.73 eV) only through one of the five. Two barriers calculated as 1.1 eV were measured as 0.16 and 0.30 eV, and one calculated as −0.54 eV as 0.15 eV. HSE06, which hadn't been chosen beforehand, did better on the same five, with 0.37 eV in a value and 0.16 eV in a change. The barrier for electrons did worse than predicting no change, with a mean error of 1.2 eV on six junctions, whose values were derived from valence offsets and gaps, or from tunnelling fits that their authors call underestimates (Kim et al., 2017 and 2019; Cho et al., 2021). Alloys and the gaps are unchecked.", "properties": {"barrier for holes": {"bar": "missed, with too few cases, an error in a change of 0.43 eV, against a bar of 0.35 and 0.73 for predicting no change, and an error in a value of 0.58 eV, against a bar of 0.17", "least_change_taken_as_resolved": "0.75 eV"}}, "failed": {"barrier for electrons": "an error in a change of 0.83 eV, against a bar of 0.13 and 0.27 for predicting no change"}}, "warnings": "An alloy is one small ordered cell, the interfaces are undoped, and the atoms don't vibrate. Whether a layer could be grown, or would relax its strain, separate or take another structure, is untested. Each bulk layer keeps a centre of inversion, so a ferroelectric is calculated unpolarised. The superlattice's free planes can polarise. In five junctions with a titanate, barring their moves in the plane changed the r²SCAN line-up by up to 0.05 eV. Relaxed in the DFT code's r²SCAN, eleven alloys' lattice constants lay from 0.1% below to 0.8% above the interpolated ones, so an alloy's strains can be out by that much. Two B cations in equal amounts are in rock-salt order, whose gap may be far from a random alloy's. The layers share an AO plane at one interface and a BO₂ plane at the other, and the barriers are the mean of the two. Those planes leave no charge even where the cations' valences differ, so any electron gas is left out.", "definitions": "The barrier for electrons is the second layer's conduction edge less the first's, and that for holes is the first's valence edge less the second's. Of the four methods, the last is the result, and the only one that the check against measurements speaks of. The substrate only sets the lattice in the plane. Strain is positive under tension, against a lattice that in an alloy is interpolated linearly between calculated ones.", "barriers_from_the_first_layer_into_the_second_eV": {"r²SCAN": {"electrons": 1.938, "holes": 0.081}, "HSE06": {"electrons": 1.794, "holes": 0.181}, "dielectric-dependent hybrid": {"electrons": 1.932, "holes": 0.447}, "that hybrid with spin–orbit coupling": {"electrons": 1.94, "holes": 0.448}}, "calculated_alignment": "straddling (type I)", "layers": [{"material": "SrTiO₃", "is_an_ordered_model_of_an_alloy": false, "strains_along_the_cell_vectors_in_the_plane_percent": [0.78, 0.78], "principal_strains_in_the_plane_percent": [0.78, 0.78], "strain_along_the_growth_percent": -0.55, "mean_bonds_A": {"Ti–O": 1.963}, "mean_B_O_B_angles_degrees": {"in the plane": 174.6, "across the plane": 172.1}, "electronic_permittivity_r2scan": 5.66, "share_of_exact_exchange": 0.177, "orbitals_of_the_edges_r2scan": {"valence": {"O 2p": 0.995, "Ti 3d": 0.005}, "conduction": {"O 2p": 0.006, "Ti 3d": 0.994}}, "gap_eV": {"r²SCAN": 2.289, "HSE06": 3.365, "dielectric-dependent hybrid": 3.44, "that hybrid with spin–orbit coupling": 3.429}, "structure_before_relaxing_A": {"symbols": ["O", "O", "O", "O", "O", "O", "O", "O", "O", "O", "O", "O", "Ti", "Ti", "Ti", "Ti", "Sr", "Sr", "Sr", "Sr"], "cell": [[5.567, 0.0, 0.0], [0.0, 5.567, 0.0], [0.0, 0.0, 7.77574]], "positions": [[1.252575, 1.530925, -0.194396], [4.036075, 1.252575, 0.194396], [1.530925, 4.314425, -0.194396], [4.314425, 4.036075, 0.194396], [0.278346, 0.0, 1.943935], [2.505154, 2.7835, 1.943935], [1.252575, 1.530925, 4.082266], [4.036075, 1.252575, 3.693473], [1.530925, 4.314425, 4.082266], [4.314425, 4.036075, 3.693473], [-0.278346, 0.0, 5.831805], [3.061846, 2.7835, 5.831805], [0.0, 0.0, 0.0], [2.7835, 2.7835, 0.0], [0.0, 0.0, 3.88787], [2.7835, 2.7835, 3.88787], [2.7835, 0.0, 1.943935], [0.0, 2.7835, 1.943935], [2.7835, 0.0, 5.831805], [0.0, 2.7835, 5.831805]]}, "structure_after_relaxing_A": {"symbols": ["O", "O", "O", "O", "O", "O", "O", "O", "O", "O", "O", "O", "Ti", "Ti", "Ti", "Ti", "Sr", "Sr", "Sr", "Sr"], "cell": [[5.567, 0.0, 0.0], [0.0, 5.567, 0.0], [0.0, 0.0, 7.769294]], "positions": [[1.391183, 1.392323, 7.675962], [4.174683, 1.391177, 0.093332], [1.392317, 4.175823, 7.675962], [4.175817, 4.174677, 0.093332], [0.133482, 6.7e-05, 1.942324], [2.650018, 2.783567, 1.942324], [1.391183, 1.392323, 3.977979], [4.174683, 1.391177, 3.791315], [1.392317, 4.175823, 3.977979], [4.175817, 4.174677, 3.791315], [5.433518, -6.7e-05, 5.826971], [2.916982, 2.783433, 5.826971], [0.0, 0.0, -0.0], [2.7835, 2.7835, -0.0], [0.0, 0.0, 3.884647], [2.7835, 2.7835, 3.884647], [2.783268, -0.0002, 1.942324], [0.000232, 2.7833, 1.942324], [2.783732, 0.0002, 5.826971], [-0.000232, 2.7837, 5.826971]]}}, {"material": "La₀.₅Y₀.₅GaO₃", "is_an_ordered_model_of_an_alloy": true, "strains_along_the_cell_vectors_in_the_plane_percent": [2.32, 2.32], "principal_strains_in_the_plane_percent": [2.32, 2.32], "strain_along_the_growth_percent": -1.83, "mean_bonds_A": {"Ga–O": 2.005}, "mean_B_O_B_angles_degrees": {"in the plane": 152.4, "across the plane": 148.7}, "electronic_permittivity_r2scan": 4.44, "share_of_exact_exchange": 0.225, "orbitals_of_the_edges_r2scan": {"valence": {"O 2p": 0.931, "La 5p": 0.017, "La 5d": 0.033, "La 4f": 0.006}, "conduction": {"O 2s": 0.271, "O 2p": 0.133, "Ga 4s": 0.446, "La 5s": 0.009, "La 6s": 0.073, "Y 5s": 0.053}}, "gap_eV": {"r²SCAN": 4.308, "HSE06": 5.339, "dielectric-dependent hybrid": 5.819, "that hybrid with spin–orbit coupling": 5.816}, "structure_before_relaxing_A": {"symbols": ["O", "O", "O", "O", "O", "O", "O", "O", "O", "O", "O", "O", "Ga", "Ga", "Ga", "Ga", "La", "Y", "La", "Y"], "cell": [[5.567, 0.0, 0.0], [0.0, 5.567, 0.0], [0.0, 0.0, 7.590024]], "positions": [[1.252575, 1.530925, -0.189744], [4.036075, 1.252575, 0.189744], [1.530925, 4.314425, -0.189744], [4.314425, 4.036075, 0.189744], [0.27836, 0.0, 1.897506], [2.50514, 2.7835, 1.897506], [1.252575, 1.530925, 3.984756], [4.036075, 1.252575, 3.605268], [1.530925, 4.314425, 3.984756], [4.314425, 4.036075, 3.605268], [-0.27836, 0.0, 5.692518], [3.06186, 2.7835, 5.692518], [0.0, 0.0, 0.0], [2.7835, 2.7835, 0.0], [0.0, 0.0, 3.795012], [2.7835, 2.7835, 3.795012], [2.7835, 0.0, 1.897506], [0.0, 2.7835, 1.897506], [2.7835, 0.0, 5.692518], [0.0, 2.7835, 5.692518]]}, "structure_after_relaxing_A": {"symbols": ["O", "O", "O", "O", "O", "O", "O", "O", "O", "O", "O", "O", "Ga", "Ga", "Ga", "Ga", "La", "Y", "La", "Y"], "cell": [[5.567, 0.0, 0.0], [0.0, 5.567, 0.0], [0.0, 0.0, 7.554183]], "positions": [[1.129407, 1.658849, 7.177402], [3.974648, 1.189999, 0.331477], [1.592352, 4.377001, 7.222705], [4.437593, 3.908151, 0.37678], [0.439134, 0.217702, 1.888546], [2.220654, 2.849826, 1.888546], [1.129407, 1.658849, 4.153872], [3.974648, 1.189999, 3.445614], [1.592352, 4.377001, 4.108568], [4.437593, 3.908151, 3.400311], [5.127866, -0.217702, 5.665637], [3.346346, 2.717174, 5.665637], [0.0, 0.0, -0.0], [2.7835, 2.7835, -0.0], [0.0, 0.0, 3.777091], [2.7835, 2.7835, 3.777091], [2.823782, -0.234024, 1.888546], [-0.060872, 2.490684, 1.888546], [2.743218, 0.234024, 5.665637], [0.060872, 3.076316, 5.665637]]}}], "superlattice": {"thicknesses_A": {"La₀.₅Y₀.₅GaO₃": 20.8, "SrTiO₃": 25.3}, "atoms_held": [1, 3, 6, 8, 11, 14, 17, 20, 23, 26, 29, 31, 34, 36, 39, 42, 45, 48, 51, 53, 56, 59, 63, 66, 70, 73, 76, 79, 82, 85, 89, 92, 95, 98, 102, 105, 108, 111, 115, 118], "structure_before_relaxing_A": {"symbols": ["O", "O", "O", "O", "O", "O", "O", "O", "O", "O", "O", "O", "O", "O", "O", "O", "O", "O", "O", "O", "O", "O", "O", "O", "O", "O", "O", "O", "O", "O", "O", "O", "O", "Ga", "Ga", "Ga", "Ga", "Ga", "Ga", "Ga", "Ga", "Ga", "Ga", "Ga", "La", "La", "La", "Y", "Y", "Y", "La", "La", "Y", "Y", "Y", "O", "O", "O", "O", "O", "O", "O", "O", "O", "O", "O", "O", "O", "O", "O", "O", "O", "O", "O", "O", "O", "O", "O", "O", "O", "O", "O", "O", "O", "O", "O", "O", "O", "O", "O", "O", "O", "O", "O", "Ti", "Ti", "Ti", "Ti", "Ti", "Ti", "Ti", "Ti", "Ti", "Ti", "Ti", "Ti", "Ti", "Sr", "Sr", "Sr", "Sr", "Sr", "Sr", "Sr", "Sr", "Sr", "Sr", "Sr", "Sr", "Sr"], "cell": [[5.567, 0.0, 0.0], [0.0, 5.567, 0.0], [0.0, 0.0, 46.024209]], "positions": [[1.129407, 1.658849, 45.647428], [1.129407, 1.658849, 7.177402], [1.129407, 1.658849, 14.731585], [3.974648, 1.189999, 7.88566], [3.974648, 1.189999, 15.439843], [1.592352, 4.377001, 45.692731], [1.592352, 4.377001, 7.222705], [1.592352, 4.377001, 14.776888], [4.437593, 3.908151, 7.930963], [4.437593, 3.908151, 15.485146], [0.439134, 0.217702, 1.888546], [0.439134, 0.217702, 9.442729], [0.439134, 0.217702, 16.996912], [2.220654, 2.849826, 1.888546], [2.220654, 2.849826, 9.442729], [2.220654, 2.849826, 16.996912], [1.129407, 1.658849, 4.153872], [1.129407, 1.658849, 11.708055], [1.129407, 1.658849, 19.262238], [3.974648, 1.189999, 3.445614], [3.974648, 1.189999, 10.999797], [3.974648, 1.189999, 18.55398], [1.592352, 4.377001, 4.108568], [1.592352, 4.377001, 11.662751], [1.592352, 4.377001, 19.216934], [4.437593, 3.908151, 3.400311], [4.437593, 3.908151, 10.954494], [4.437593, 3.908151, 18.508677], [5.127866, 5.349298, 5.665637], [5.127866, 5.349298, 13.21982], [3.346346, 2.717174, 5.665637], [3.346346, 2.717174, 13.21982], [3.346346, 2.717174, 20.774003], [0.0, 0.0, 0.0], [0.0, 0.0, 7.554183], [0.0, 0.0, 15.108366], [2.7835, 2.7835, 7.554183], [2.7835, 2.7835, 15.108366], [0.0, 0.0, 3.777091], [0.0, 0.0, 11.331274], [0.0, 0.0, 18.885457], [2.7835, 2.7835, 3.777091], [2.7835, 2.7835, 11.331274], [2.7835, 2.7835, 18.885457], [2.823782, 5.332976, 1.888546], [2.823782, 5.332976, 9.442729], [2.823782, 5.332976, 16.996912], [5.506128, 2.490684, 1.888546], [5.506128, 2.490684, 9.442729], [5.506128, 2.490684, 16.996912], [2.743218, 0.234024, 5.665637], [2.743218, 0.234024, 13.21982], [0.060872, 3.076316, 5.665637], [0.060872, 3.076316, 13.21982], [0.060872, 3.076316, 20.774003], [1.391183, 1.392323, 22.622995], [1.391183, 1.392323, 30.392289], [1.391183, 1.392323, 38.161583], [4.174683, 1.391177, 22.809659], [4.174683, 1.391177, 30.578953], [4.174683, 1.391177, 38.348247], [4.174683, 1.391177, 0.093332], [1.392317, 4.175823, 22.622995], [1.392317, 4.175823, 30.392289], [1.392317, 4.175823, 38.161583], [4.175817, 4.174677, 22.809659], [4.175817, 4.174677, 30.578953], [4.175817, 4.174677, 38.348247], [4.175817, 4.174677, 0.093332], [0.133482, 6.7e-05, 24.658651], [0.133482, 6.7e-05, 32.427945], [0.133482, 6.7e-05, 40.197239], [2.650018, 2.783567, 24.658651], [2.650018, 2.783567, 32.427945], [2.650018, 2.783567, 40.197239], [1.391183, 1.392323, 26.694306], [1.391183, 1.392323, 34.4636], [1.391183, 1.392323, 42.232894], [4.174683, 1.391177, 26.507642], [4.174683, 1.391177, 34.276936], [4.174683, 1.391177, 42.04623], [1.392317, 4.175823, 26.694306], [1.392317, 4.175823, 34.4636], [1.392317, 4.175823, 42.232894], [4.175817, 4.174677, 26.507642], [4.175817, 4.174677, 34.276936], [4.175817, 4.174677, 42.04623], [5.433518, 5.566933, 20.774004], [5.433518, 5.566933, 28.543298], [5.433518, 5.566933, 36.312592], [5.433518, 5.566933, 44.081886], [2.916982, 2.783433, 28.543298], [2.916982, 2.783433, 36.312592], [2.916982, 2.783433, 44.081886], [-0.0, 0.0, 22.716327], [-0.0, 0.0, 30.485621], [-0.0, 0.0, 38.254915], [2.7835, 2.7835, 22.716327], [2.7835, 2.7835, 30.485621], [2.7835, 2.7835, 38.254915], [2.7835, 2.7835, -0.0], [-0.0, 0.0, 26.600974], [-0.0, 0.0, 34.370268], [-0.0, 0.0, 42.139562], [2.7835, 2.7835, 26.600974], [2.7835, 2.7835, 34.370268], [2.7835, 2.7835, 42.139562], [2.783268, 5.5668, 24.658651], [2.783268, 5.5668, 32.427945], [2.783268, 5.5668, 40.197239], [0.000232, 2.7833, 24.658651], [0.000232, 2.7833, 32.427945], [0.000232, 2.7833, 40.197239], [2.783732, 0.0002, 20.774004], [2.783732, 0.0002, 28.543298], [2.783732, 0.0002, 36.312592], [2.783732, 0.0002, 44.081886], [5.566768, 2.7837, 28.543298], [5.566768, 2.7837, 36.312592], [5.566768, 2.7837, 44.081886]]}, "structure_after_relaxing_A": {"symbols": ["O", "O", "O", "O", "O", "O", "O", "O", "O", "O", "O", "O", "O", "O", "O", "O", "O", "O", "O", "O", "O", "O", "O", "O", "O", "O", "O", "O", "O", "O", "O", "O", "O", "Ga", "Ga", "Ga", "Ga", "Ga", "Ga", "Ga", "Ga", "Ga", "Ga", "Ga", "La", "La", "La", "Y", "Y", "Y", "La", "La", "Y", "Y", "Y", "O", "O", "O", "O", "O", "O", "O", "O", "O", "O", "O", "O", "O", "O", "O", "O", "O", "O", "O", "O", "O", "O", "O", "O", "O", "O", "O", "O", "O", "O", "O", "O", "O", "O", "O", "O", "O", "O", "O", "Ti", "Ti", "Ti", "Ti", "Ti", "Ti", "Ti", "Ti", "Ti", "Ti", "Ti", "Ti", "Ti", "Sr", "Sr", "Sr", "Sr", "Sr", "Sr", "Sr", "Sr", "Sr", "Sr", "Sr", "Sr", "Sr"], "cell": [[5.567, 0.0, 0.0], [0.0, 5.567, 0.0], [0.0, 0.0, 46.024209]], "positions": [[1.289761, 1.526874, 45.820366], [1.129407, 1.658849, 7.177402], [1.121538, 1.662012, 14.729354], [3.974648, 1.189999, 7.88566], [3.96391, 1.183123, 15.448345], [1.611743, 4.314293, 45.81148], [1.592352, 4.377001, 7.222705], [1.591397, 4.379912, 14.780468], [4.437593, 3.908151, 7.930963], [4.432362, 3.910409, 15.504178], [0.413395, 0.194154, 1.899609], [0.439134, 0.217702, 9.442729], [0.434239, 0.220027, 17.002382], [2.265543, 2.833398, 1.905332], [2.220654, 2.849826, 9.442729], [2.221377, 2.84327, 16.99882], [1.121273, 1.670397, 4.144913], [1.129407, 1.658849, 11.708055], [1.09285, 1.674461, 19.252298], [3.974339, 1.196939, 3.43694], [3.974648, 1.189999, 10.999797], [3.980486, 1.208832, 18.575033], [1.601935, 4.387559, 4.099129], [1.592352, 4.377001, 11.662751], [1.535619, 4.3323, 19.216266], [4.438899, 3.906631, 3.396111], [4.437593, 3.908151, 10.954494], [4.42659, 3.907544, 18.570695], [5.127188, 5.34909, 5.66312], [5.127866, 5.349298, 13.21982], [3.348213, 2.718423, 5.667469], [3.346346, 2.717174, 13.21982], [3.276536, 2.760484, 20.80808], [0.023169, -0.068308, -0.017057], [0.0, 0.0, 7.554183], [-0.003079, 0.002638, 15.114276], [2.7835, 2.7835, 7.554183], [2.780037, 2.784036, 15.114725], [-0.006053, -0.006531, 3.776141], [0.0, 0.0, 11.331274], [0.010691, 0.018609, 18.896136], [2.790579, 2.801495, 3.788534], [2.7835, 2.7835, 11.331274], [2.749256, 2.76236, 18.893525], [2.818791, 5.37601, 1.8466], [2.823782, 5.332976, 9.442729], [2.82277, 5.332987, 17.032384], [5.50544, 2.484035, 1.904729], [5.506128, 2.490684, 9.442729], [5.499923, 2.494526, 17.014339], [2.740268, 0.238002, 5.660765], [2.743218, 0.234024, 13.21982], [0.062409, 3.076606, 5.671342], [0.060872, 3.076316, 13.21982], [0.03971, 3.103626, 20.681612], [1.140569, 1.582237, 22.38445], [1.391183, 1.392323, 30.392289], [1.407418, 1.345944, 38.150335], [4.002077, 1.233725, 22.905341], [4.174683, 1.391177, 30.578953], [4.196074, 1.382335, 38.35931], [4.070623, 1.279552, 0.286094], [1.480092, 4.247392, 22.470981], [1.392317, 4.175823, 30.392289], [1.376622, 4.127723, 38.152597], [4.273402, 4.040811, 22.922275], [4.175817, 4.174677, 30.578953], [4.148934, 4.163138, 38.360695], [4.382075, 3.950599, 0.347876], [0.229568, 0.049481, 24.627246], [0.133482, 6.7e-05, 32.427945], [0.1615, -0.031719, 40.198984], [2.562648, 2.779982, 24.639385], [2.650018, 2.783567, 32.427945], [2.615225, 2.745109, 40.198128], [1.416987, 1.403148, 26.727446], [1.391183, 1.392323, 34.4636], [1.379206, 1.366323, 42.27228], [4.18921, 1.434953, 26.472814], [4.174683, 1.391177, 34.276936], [4.17885, 1.368326, 42.00216], [1.378452, 4.191986, 26.703987], [1.392317, 4.175823, 34.4636], [1.39788, 4.141997, 42.264593], [4.176347, 4.219797, 26.454801], [4.175817, 4.174677, 34.276936], [4.155518, 4.152714, 41.994089], [5.21298, 5.379929, 20.817258], [5.419095, 5.578722, 28.532615], [5.433518, 5.566933, 36.312592], [5.328084, 5.510406, 44.079903], [2.935875, 2.808639, 28.5349], [2.916982, 2.783433, 36.312592], [3.026618, 2.745899, 44.083328], [-0.056996, 0.150387, 22.679289], [0.0, 0.0, 30.485621], [0.004128, 0.072076, 38.272511], [2.828545, 2.912087, 22.673618], [2.7835, 2.7835, 30.485621], [2.778136, 2.854355, 38.251371], [2.713297, 2.735679, -0.044027], [0.009216, -0.064875, 26.585965], [0.0, 0.0, 34.370268], [-0.01754, 0.083213, 42.174153], [2.778366, 2.709516, 26.581147], [2.7835, 2.7835, 34.370268], [2.784574, 2.867576, 42.119994], [2.782302, 5.536683, 24.703654], [2.783268, 5.5668, 32.427945], [2.778251, 5.625418, 40.185744], [0.013168, 2.775111, 24.66469], [0.000232, 2.7833, 32.427945], [-0.002111, 2.841326, 40.19426], [2.740532, 0.197659, 20.786171], [2.7865, -0.030241, 28.553781], [2.783732, 0.0002, 36.312592], [2.774055, 0.057907, 44.017068], [5.566403, 2.757213, 28.5479], [5.566768, 2.7837, 36.312592], [5.557846, 2.841608, 44.075734]]}}, "run_times": ["r²SCAN relaxation of a strained layer in the DFT code, 4 runs (20 atoms): 21 to 74 s each on 16 vCPUs (AMD EPYC, Intel Xeon).", "r²SCAN bands and permittivity of a strained layer in the DFT code, 2 runs (20 atoms): 61 to 182 s each on 16 vCPUs (AMD EPYC, Intel Xeon).", "r²SCAN, HSE06, dielectric-dependent hybrid and spin–orbit levels of a strained layer in the DFT code, 2 runs (20 atoms): 113 to 228 s each on 16 vCPUs (Intel Xeon).", "r²SCAN relaxation of the superlattice (120 atoms): 505 s on 16 vCPUs (Intel Xeon)."]}